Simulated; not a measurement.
{"formula": "C32H20Cl4Cu2N2O8", "space_group": "C2/m", "property": "magnetic ground state among collinear orders", "method": {"name": "r²SCAN+rVV10", "program": "dft", "known_error": "On insulators without a U in our tests, it told rightly whether a magnet has a net moment or is an antiferromagnet in 124 of 135, missed measured ordered moments by 0.4 μB on average, and gave an order to 9 of 22 that really have none. Its competing phases and elements may have used any of our builds. Put on one zero, their energies agreed within 0.13 meV per atom in nine of ten, but about one magnetic run in fifty ended in another state."}, "notes": ["The moments are spins alone, and a site's is that within a sphere whose radius is about 0.4 of its atom's shortest bond.", "A label such as O1 counts that element's sites, in the structure's order.", "r²SCAN binds monovalent Cu in oxides too weakly against divalent Cu and the metal, by about 0.1 eV for each Cu atom in our test against measurement. So it makes Cu₂O unstable against CuO and Cu, though the real one is stable. r²SCAN binds monovalent Cu in halides too weakly against divalent Cu and the metal, by 0.3 to 0.5 eV for each Cu atom in our tests against measurement. So it makes the real CuCl, CuBr and CuI unstable, and halides with less Cu too stable.", "Without a U, the gap in r²SCAN+rVV10 of a compound with moments on an open d shell can be several times too narrow."], "caution": "Some of these results are doubtful; see the notes after them.", "structure": {"cell": {"a": 16.185, "b": 9.658, "c": 12.18, "beta": 122.84}, "sites": [["N", "4g", 0, 0.1432, 0], ["H", "8j", 0.0242, 0.2227, 0.7535], ["H", "8j", 0.1179, 0.2785, 0.4049], ["H", "8j", 0.1513, 0.1311, 0.1202], ["H", "8j", 0.1467, 0.2777, 0.6268], ["H", "8j", 0.2059, 0.2216, 0.878], ["Cu", "4g", 0, 0.3682, 0], ["C", "4i", 0.0142, 0, 0.739], ["C", "4i", 0.2172, 0, 0.8817], ["C", "4i", 0.3255, 0, 0.9435], ["C", "4i", 0.3554, 0, 0.364], ["C", "4i", 0.3896, 0, 0.6122], ["C", "4i", 0.4246, 0, 0.7536], ["C", "8j", 0.0639, 0.1258, 0.7773], ["C", "8j", 0.0838, 0.0718, 0.0666], ["C", "8j", 0.1227, 0.3753, 0.4528], ["C", "8j", 0.1396, 0.3743, 0.5772], ["C", "8j", 0.1658, 0.1248, 0.8487], ["O", "8j", 0.0599, 0.3836, 0.191], ["O", "8j", 0.1326, 0.3834, 0.0343], ["Cl", "4i", 0.1138, 0, 0.3599], ["Cl", "4i", 0.3438, 0, 0.2136]], "relaxed_in": "r²SCAN+rVV10", "starting_structure": "a measured one from the Crystallography Open Database"}, "values": {"magnetic_order": "antiferromagnetic", "kind_of_order_is_decided_in_this_method": true, "net_moment_μB_per_formula_unit": 0.0, "site_moments_μB": {"Cu": [0.68, -0.68], "O1": [0.05, -0.05], "O2": [0.05, -0.05]}, "list_of_orders": [{"order": "spins opposed in all of the Cu–Cu pairs at 2.54 Å, all at 7.11 Å, none at 8.39 Å and none at 10.61 Å", "energy_meV_per_magnetic_atom": -17.5}, {"order": "spins opposed in all of the Cu–Cu pairs at 2.54 Å, all at 7.11 Å, all at 8.39 Å and none at 10.61 Å", "energy_meV_per_magnetic_atom": -17.5}, {"order": "the ground state's order (spins opposed in all of the Cu–Cu pairs at 2.54 Å, all at 7.11 Å, all at 8.39 Å and all at 10.61 Å)", "energy_meV_per_magnetic_atom": -17.5}, {"order": "spins opposed in all of the Cu–Cu pairs at 2.54 Å, all at 7.11 Å, none at 8.39 Å and all at 10.61 Å", "energy_meV_per_magnetic_atom": -17.5}, {"order": "parallel spins", "energy_meV_per_magnetic_atom": 0}]}, "ground_state": {"method": "r²SCAN+rVV10", "program": "dft", "energy_above_hull_meV_per_atom": 265}, "notes_on_the_results": {"notes": ["By their coarse meshes of k-points, the list's energies can be several meV off.", "Spins are opposed in all of the Cu–Cu pairs at 2.55 Å. The spins form alternating (010) layers, 2.3 to 2.5 Å apart.", "This is the lowest state found from 11 collinear starts. The list's distances and energies, per Cu, are from rougher runs with fewer k-points, on the structure relaxed from parallel spins. With the two compared states relaxed and with the full k-points, this state lies 18.1 meV per Cu below parallel spins. The list leaves out further states, from −17.5 up."]}}